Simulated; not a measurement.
{"formula": "VNi2Al5", "space_group": "I4/mmm", "property": "relaxed structure and formation energy", "method": {"name": "r²SCAN", "program": "dft", "known_error": "On alloys and other crystals with few anions or none in our tests, it missed measured formation enthalpies by 0.05 eV per atom and volumes by 1.5% on average. Its competing phases and elements may have used any of our builds. Put on one zero, their energies agreed within 0.13 meV per atom in nine of ten, but about one magnetic run in fifty ended in another state."}, "notes": ["A learned potential took the relaxation's first steps, and DFT finished it. No distortion of lower symmetry was looked for, except any that an order of spins or orbitals brings, so the crystal may be unstable against one.", "The hull is built from a list of measured and predicted phases of these elements, in the same method. Most of those were relaxed by a learned potential and then loosely by DFT, which in a few left the potential's cell as it was.", "In our tests the cohesive energies of 22 transition metals missed by 0.4 eV per atom on average, and a compound carries its elements' errors in proportion.", "The states at the Fermi level are averaged over about 0.1 eV.", "A label such as Al1 counts that element's sites, in the structure's order.", "The formation energy is relative to bcc V, ferromagnetic fcc Ni and fcc Al.", "Our list of phases has no other structure of this formula, so none was compared."], "values": {"formation_energy_eV_per_atom": -0.472, "energy_above_hull_meV_per_atom": 51, "cohesive_energy_eV_per_atom": 4.46, "band_gap_eV": 0.0, "states_at_fermi_level_per_eV_per_atom": 0.36, "unenhanced_sommerfeld_coefficient_mJ_per_K2_per_mol_of_atoms": 0.84, "density_g_per_cm3": 4.76, "volume_Å3_per_atom": 13.21, "magnetic_order": "none", "dimensions_of_bonding": 3, "is_polar": false, "nearest_neighbours_Å": {"Ni–Al": 2.41, "V–Al": 2.75}, "neighbours": {"V": "12 Al (4 at 2.75 and 8 at 2.78 Å) [cuboctahedron]", "Ni": "8 Al (4 at 2.41 and 4 at 2.51 Å) and 4 Ni at 2.75 Å [distorted cuboctahedron]", "Al1": "4 V at 2.75 Å and 8 Al at 2.78 Å [cuboctahedron]", "Al2": "4 Ni (2 at 2.41 and 2 at 2.51 Å), 6 Al (4 at 2.75 and 2 at 2.78 Å) and 2 V at 2.78 Å"}, "shortest_distances_of_other_pairs_Å": {"V–Ni": 3.42, "V–V": 3.88}, "lowest_mixture_of_other_formulas": [{"formula": "Ni2Al3", "space_group": "P-3m1", "share_of_atoms": 0.625, "formation_energy_eV_per_atom": -0.64, "structure_is_from": "the Materials Project"}, {"formula": "VAl3", "space_group": "I4/mmm", "share_of_atoms": 0.25, "formation_energy_eV_per_atom": -0.336, "structure_is_from": "the Materials Project"}, {"formula": "VAl", "space_group": "Cmmm", "share_of_atoms": 0.125, "formation_energy_eV_per_atom": -0.31, "structure_is_from": "the Materials Project"}], "energy_above_that_mixture_meV_per_atom": 51}, "structure": {"cell": {"a": 3.885, "c": 14.007}, "sites": [["V", "2a", 0, 0, 0], ["Ni", "4e", 0, 0, 0.2443], ["Al", "2b", 0, 0, 0.5], ["Al", "8g", 0, 0.5, 0.1424]], "relaxed_in": "r²SCAN", "before_relaxation": {"source": "a calculated one from the Alexandria database", "space_group": "I4/mmm", "cell": {"a": 3.915, "c": 14.131}, "sites": [["V", "2a", 0, 0, 0], ["Ni", "4e", 0, 0, 0.2444], ["Al", "2b", 0, 0, 0.5], ["Al", "8g", 0, 0.5, 0.142]]}}, "notes_on_the_results": {"notes": ["No lower state came from starting with parallel or opposed spins."]}, "run_times": {"relaxation_and_ground_state": ["The learned potential PET-OMat, first guess at the structure, which DFT may not use (8 atoms): 9 s on 4 vCPUs (AMD EPYC).", "r²SCAN single point, 9 runs: from 5 s (8 atoms, 392 k-points, light settings) to 19 s (16 atoms, 196 k-points, spin-polarised, light settings) on 4 vCPUs, summing to 92 s.", "r²SCAN single point, 2 runs (16 atoms, spin-polarised, light settings): 9 s (200 k-points) and 16 s (288 k-points) on 16 vCPUs (AMD EPYC).", "r²SCAN relaxation (8 atoms, 400 k-points, 6 steps): 11 s on 4 vCPUs (AMD EPYC).", "r²SCAN single point with band energies (8 atoms, 400 k-points, bands at 184 k-points): 12 s on 4 vCPUs (AMD EPYC).", "Together these used 15 vCPU-minutes."]}}